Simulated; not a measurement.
{"series": "Knocking Hf, kicked with one shared ligand, off hydroxylated monoclinic HfO₂(-111), with 2.3 terminal OH and 2.3 bridging OH per nm², along the normal, after a modification (4 in the cell, or 3.1 per nm²)", "what_changes": "the modifier, and with it the site", "about": "These values are gathered from the members' own records, and the series may have further members that aren't given here. A pair of members is compared in the methods that have both. The methods disagree on it if two put it in opposite orders, each by more than any stated margin, and it's otherwise too close to tell if one is within that margin. Signs are counted likewise. A percentage is null where the mean size is within the margin. Agreement between methods doesn't show that they're right.", "quantities": [{"quantity": "the least kick that takes it off, in eV", "methods_and_checks": ["Molecular dynamics in r²SCAN in VASP, on few k-points, with each threshold found to within 3%. Where surfaces are compared, each has one site, chosen for its few bonds to the host, and beside a foreign atom if any is. It needn't be the easiest site. A group's atoms all get the same velocity, and the threshold for a recoil of just one of them could be quite different. A sample was searched again in other functionals. Three thresholds in r²SCAN were checked against electron-beam damage. A threshold's largest part is the energy to free an atom, which was checked by 24 elements' cohesive energies, without zero-point or spin–orbit terms. In r²SCAN those are a mean of 0.36 eV (6%) off, and the differences between elements 0.51 eV (25%), of which 94% have the right sign. The three thresholds meet the marks that were set beforehand, and those differences miss theirs, of 20%. Neither check has a surface of this sort, so it's unchecked."], "members": [{"member": "OH replaced by Br: HfBr from atom 106, with 7 bonds to Br, Hf and O", "note": "HfBr₂O leaves. After a weaker kick it comes back while moving fast sideways, and might then bounce off. Its own record lists doubts.", "r²SCAN": 22.8}, {"member": "OH replaced by Cl: HfCl from atom 107, with 7 bonds to Cl, Hf and O", "note": "HfCl₂ leaves. After a weaker kick it comes back while moving fast sideways, and might then bounce off. Its own record lists doubts.", "r²SCAN": 24.3}, {"member": "OH replaced by F: HfF from atom 106, with 7 bonds to Hf and O", "note": "HfFO(OH) leaves. After a weaker kick it comes back while moving fast sideways, and might then bounce off. Its own record lists doubts.", "r²SCAN": 19.6}]}, {"quantity": "the frozen removal energy, in eV", "methods_and_checks": ["In VASP, on few k-points. The energy to take the kicked atoms far away with every atom frozen, theirs and the slab's, as single points on the r²SCAN structure. The slab and the free atoms are each neutral, and each the lowest that a few starting spins led to. The other methods start from r²SCAN's electronic states, and only rVV10 has long-range dispersion. Nothing relaxes, so it's more than a desorption energy. It can't be measured."], "members": [{"member": "OH replaced by Br: HfBr from atom 106, with 7 bonds to Br, Hf and O", "note": "Its own record lists doubts.", "r²SCAN": 21.05, "r²SCAN+rVV10": 21.57, "PBEsol": 20.8, "RPBE": 18.25, "HSE06": 21.1}, {"member": "OH replaced by Cl: HfCl from atom 107, with 7 bonds to Cl, Hf and O", "note": "Its own record lists doubts.", "r²SCAN": 21.35, "r²SCAN+rVV10": 21.84, "PBEsol": 21.06, "RPBE": 18.58, "HSE06": 21.39}, {"member": "OH replaced by F: HfF from atom 106, with 7 bonds to Hf and O", "note": "Its own record lists doubts.", "r²SCAN": 23.82, "r²SCAN+rVV10": 24.23, "PBEsol": 23.38, "RPBE": 20.75, "HSE06": 23.95}], "agreement": {"margin": 0.1, "all methods": {"on_each_member's_sign": {"agree": 3, "disagree": 0}, "on_each_pair's_order": {"agree": 3, "disagree": 0}}, "r²SCAN+rVV10 against r²SCAN": {"on_each_member's_sign": {"agree": 3, "disagree": 0}, "on_each_pair's_order": {"agree": 3, "disagree": 0}, "mean_difference": 0.473, "mean_absolute_difference_as_percent_of_the_mean_size": 2.1, "mean_absolute_difference_in_changes_between_members_as_percent_of_their_mean_size": 4.0}, "PBEsol against r²SCAN": {"on_each_member's_sign": {"agree": 3, "disagree": 0}, "on_each_pair's_order": {"agree": 3, "disagree": 0}, "mean_difference": -0.327, "mean_absolute_difference_as_percent_of_the_mean_size": 1.5, "mean_absolute_difference_in_changes_between_members_as_percent_of_their_mean_size": 6.9}, "RPBE against r²SCAN": {"on_each_member's_sign": {"agree": 3, "disagree": 0}, "on_each_pair's_order": {"agree": 3, "disagree": 0}, "mean_difference": -2.88, "mean_absolute_difference_as_percent_of_the_mean_size": 13.0, "mean_absolute_difference_in_changes_between_members_as_percent_of_their_mean_size": 10.8}, "HSE06 against r²SCAN": {"on_each_member's_sign": {"agree": 3, "disagree": 0}, "on_each_pair's_order": {"agree": 3, "disagree": 0}, "mean_difference": 0.0733, "mean_absolute_difference_as_percent_of_the_mean_size": 0.3, "mean_absolute_difference_in_changes_between_members_as_percent_of_their_mean_size": 3.2}}}]}